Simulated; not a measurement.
{"formula": "K2Ca2WO6", "space_group": "C2/m", "property": "relaxed structure and formation energy", "method": {"name": "r²SCAN", "program": "dft", "known_error": "On oxides and halides in our tests, it missed measured formation enthalpies by 0.07 eV per atom and volumes by 1% on average. Its competing phases and elements may have used any of our builds. Put on one zero, their energies agreed within 0.13 meV per atom in nine of ten, but about one magnetic run in fifty ended in another state."}, "notes": ["A learned potential took the relaxation's first steps, and DFT finished it. No distortion of lower symmetry was looked for, except any that an order of spins or orbitals brings, so the crystal may be unstable against one.", "The values with spin–orbit coupling rest on a further run, with no atom moved. All the others leave it out.", "The hull is built from a list of measured and predicted phases of these elements, in the same method. Most of those were relaxed by a learned potential and then loosely by DFT, which in a few left the potential's cell as it was.", "In our tests the cohesive energies of 22 transition metals missed by 0.4 eV per atom on average, and a compound carries its elements' errors in proportion.", "A label such as O1 counts that element's sites, in the structure's order.", "The formation energy is relative to bcc K, fcc Ca, bcc W and O₂ molecules.", "Our list of phases has no other structure of this formula, so none was compared.", "In a wide-gap oxide of Ti, V, Nb, Ta, Mo or W, the gap in r²SCAN is typically 0 to 15% below the measured edge of absorption, by our tests."], "structure": {"cell": {"a": 5.806, "b": 9.774, "c": 6.471, "beta": 107.36}, "sites": [["K", "4g", 0, 0.1712, 0], ["Ca", "4h", 0, 0.3365, 0.5], ["W", "2c", 0, 0, 0.5], ["O", "4i", 0.2172, 0, 0.3236], ["O", "8j", 0.197, 0.1436, 0.6742]], "relaxed_in": "r²SCAN", "before_relaxation": {"source": "a calculated one from the Alexandria database", "space_group": "C2/m", "cell": {"a": 5.888, "b": 9.916, "c": 6.566, "beta": 107.43}, "sites": [["K", "4g", 0, 0.1705, 0], ["Ca", "4h", 0, 0.3363, 0.5], ["W", "2c", 0, 0, 0.5], ["O", "4i", 0.2189, 0, 0.3237], ["O", "8j", 0.1979, 0.1445, 0.6744]]}}, "values": {"formation_energy_eV_per_atom": -2.631, "energy_above_hull_meV_per_atom": 49, "cohesive_energy_eV_per_atom": 5.44, "band_gap_eV": 3.87, "gap_is_direct": true, "least_direct_gap_eV": 3.87, "density_g_per_cm3": 4.15, "volume_Å3_per_atom": 15.93, "magnetic_order": "none", "formation_energy_with_spin_orbit_eV_per_atom": -2.626, "band_gap_with_spin_orbit_eV": 3.8, "least_direct_gap_with_spin_orbit_eV": 3.8, "dimensions_of_bonding": 3, "is_polar": false, "nearest_neighbours_Å": {"W–O": 1.94, "Ca–O": 2.32, "K–O": 2.68}, "neighbours": {"K": "6 O (2 at 2.68, 2 at 2.70 and 2 at 2.93 Å)", "Ca": "6 O (2 at 2.32, 2 at 2.33 and 2 at 2.36 Å) [CaO₆ octahedron, angles 70 to 103°]", "W": "6 O at 1.94 Å [WO₆ octahedron]", "O1": "1 W at 1.94 Å, 2 Ca at 2.33 Å and 2 K at 2.68 Å", "O2": "1 W at 1.94 Å, 2 Ca at 2.32 and 2.36 Å and 2 K at 2.70 and 2.93 Å"}, "shortest_distances_of_other_pairs_Å": {"Ca–Ca": 3.2, "K–K": 3.29, "Ca–W": 3.29, "K–Ca": 3.62, "K–W": 3.64}, "lowest_mixture_of_other_formulas": [{"formula": "K2WO4", "space_group": "C2/m", "share_of_atoms": 0.636, "formation_energy_eV_per_atom": -2.372, "structure_is_from": "the Materials Project"}, {"formula": "CaO", "space_group": "Fm-3m", "share_of_atoms": 0.364, "formation_energy_eV_per_atom": -3.219, "structure_is_from": "the Materials Project"}], "energy_above_that_mixture_meV_per_atom": 49}, "notes_on_the_results": {"notes": ["Through its 6 O, Ca shares edges with 3 Ca and 3 W. Through its 6 O, W shares edges with 6 Ca. That count leaves out K.", "No moments survive from a start with parallel spins.", "The band gap is direct, at the zone-boundary point k = (0, 1, 0). Here k is in the reciprocal axes of the conventional cell."]}, "run_times": {"relaxation_and_ground_state": ["The learned potential PET-MAD, first guess at the structure, which DFT may not use (11 atoms): 12 s on 4 vCPUs (Intel Xeon).", "r²SCAN single point, 3 runs (11 atoms): from 8 s (32 k-points) to 24 s (245 k-points) on 4 vCPUs (Intel Xeon), summing to 44 s.", "r²SCAN relaxation (11 atoms, 63 k-points, 4 steps): 15 s on 4 vCPUs (Intel Xeon).", "r²SCAN single point with band energies (11 atoms, 63 k-points, bands at 119 k-points): 10 s on 16 vCPUs (Intel Xeon).", "r²SCAN single point with band energies (11 atoms, 63 k-points, bands at 16 k-points): 9 s on 4 vCPUs (Intel Xeon).", "r²SCAN+SOC single point with band energies (11 atoms, 32 k-points, bands at 9 k-points): 10 s on 16 vCPUs (Intel Xeon).", "Together these used 11 vCPU-minutes."]}}